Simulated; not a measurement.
{"formula": "GeIrTe", "space_group": "P2_1/c", "property": "Seebeck coefficient against doping and temperature", "of": {"carriers": "holes"}, "method": {"name": "Boltzmann equation at a constant relaxation time, on r²SCAN's bands with spin–orbit coupling", "program": "The DFT code and BoltzTraP2 26.3.1", "known_error": "In our tests on 18 doped crystals with gaps under 1 eV in r²SCAN, it missed 76 measured coefficients by 24 μV/K in the median, and nine in ten by under 100."}, "notes": ["BoltzTraP2 interpolated the bands from 567 k-points that symmetry leaves distinct, and misses further points near the edges by about 2 meV.", "Each mass is that of one parabolic band with as many holes and the same conductivity or Seebeck coefficient. Those are of the holes alone, and count the undoped crystal's own among them.", "The values without an axis are for grains of all orientations side by side. In so low a symmetry the axes are the conductivity's principal ones, which are found anew at each doping and temperature.", "While one sign of carrier conducts, the coefficient depends on how the relaxation time changes with energy, and not on its length. The second set of values has scattering in proportion to the density of states, which in doped crystals missed measurements by more, nearly always falling short, and sometimes had the wrong sign.", "Doping only moves the Fermi level in the static crystal's bands, which is crude at 10²¹ per cm³. Phonon drag and polarons are left out, and whether the crystal can be so doped or so heated isn't calculated."], "caution": "Some of these results are doubtful; see the notes after them.", "values": {"net_doping_per_cm3": [1e+18, 1e+19, 1e+20, 1e+21], "seebeck_coefficient_microvolt_per_K": {"300 K": [505, 313, 154, 58], "600 K": [638, 441, 254, 110], "900 K": [505, 510, 319, 149]}, "seebeck_coefficient_with_scattering_by_density_of_states_microvolt_per_K": {"300 K": [412, 221, 75, -1], "600 K": [531, 334, 152, 23], "900 K": [385, 404, 216, 59]}, "seebeck_coefficient_by_axis_microvolt_per_K": {"best conducting": {"300 K": [502, 310, 149, 38], "600 K": [621, 424, 236, 87], "900 K": [568, 489, 296, 127]}, "second": {"300 K": [512, 319, 160, 71], "600 K": [652, 455, 269, 117], "900 K": [466, 518, 328, 150]}, "third": {"300 K": [511, 320, 176, 104], "600 K": [704, 508, 325, 174], "900 K": [365, 579, 392, 207]}}, "conductivity_over_relaxation_time_1e18_per_ohm_m_s": {"300 K": [0.068, 0.67, 6.3, 44], "600 K": [0.054, 0.54, 5.1, 38], "900 K": [0.059, 0.42, 4.0, 32]}, "conductivity_over_relaxation_time_by_axis_1e18_per_ohm_m_s": {"best conducting": {"300 K": [0.14, 1.4, 13, 71], "600 K": [0.1, 1.0, 9.5, 59], "900 K": [0.096, 0.71, 6.8, 49]}, "second": {"300 K": [0.052, 0.51, 4.9, 42], "600 K": [0.045, 0.45, 4.4, 36], "900 K": [0.054, 0.37, 3.6, 30]}, "third": {"300 K": [0.015, 0.15, 1.4, 18], "600 K": [0.016, 0.16, 1.6, 19], "900 K": [0.028, 0.17, 1.7, 18]}}, "undoped_seebeck_coefficient_microvolt_per_K": {"600 K": 189, "900 K": 135}, "undoped_seebeck_coefficient_with_scattering_by_density_of_states_microvolt_per_K": {"600 K": -86, "900 K": 42}, "undoped_seebeck_coefficient_by_axis_microvolt_per_K": {"best conducting": {"600 K": 493, "900 K": 342}, "second": {"600 K": 26, "900 K": 43}, "third": {"600 K": -368, "900 K": -175}}, "undoped_conductivity_over_relaxation_time_1e18_per_ohm_m_s": {"600 K": 0.00083, "900 K": 0.039}, "undoped_conductivity_over_relaxation_time_by_axis_1e18_per_ohm_m_s": {"best conducting": {"600 K": 0.0012, "900 K": 0.054}, "second": {"600 K": 0.00079, "900 K": 0.039}, "third": {"600 K": 0.00045, "900 K": 0.025}}, "undoped_carriers_of_each_sign_per_cm3": {"600 K": 9000000000000000.0, "900 K": 5.6e+17}, "fermi_level_below_the_valence_band_top_eV": {"300 K": [-0.08, -0.02, 0.06, 0.21], "600 K": [-0.24, -0.12, 0.01, 0.18], "900 K": [-0.41, -0.25, -0.07, 0.15]}, "conductivity_mass_in_electron_masses": {"300 K": [0.41, 0.42, 0.45, 0.64], "600 K": [0.52, 0.52, 0.55, 0.74], "900 K": [0.68, 0.68, 0.7, 0.87]}, "seebeck_mass_in_electron_masses": {"300 K": [1.1, 1.1, 1.4, 2.0], "600 K": [1.5, 1.5, 1.6, 2.0], "900 K": [1.8, 1.8, 1.8, 2.0]}, "highest_power_factor_over_relaxation_time_1e10_W_per_m_K2_s": {"300 K": 17, "600 K": 48, "900 K": 72}, "doping_at_that_power_factor_per_cm3": {"300 K": 4e+20, "600 K": 6e+20, "900 K": 8e+20}, "seebeck_coefficient_at_that_power_factor_microvolt_per_K": {"300 K": 90, "600 K": 134, "900 K": 162}, "with_a_coefficient_of_at_least_100_microvolt_per_K": {"highest_power_factor_over_relaxation_time_1e10_W_per_m_K2_s": {"300 K": 17}, "doping_at_that_power_factor_per_cm3": {"300 K": 3e+20}, "seebeck_coefficient_at_that_power_factor_microvolt_per_K": {"300 K": 101}}, "gap_of_these_bands_eV": 0.94}, "structure": {"cell": {"a": 6.438, "b": 6.381, "c": 6.502, "beta": 114.48}, "sites": [["Ge", "4e", 0.1467, 0.1492, 0.3328], ["Ir", "4e", 0.2194, 0.0087, 0.7076], ["Te", "4e", 0.3404, 0.6218, 0.6352]], "relaxed_in": "r²SCAN", "starting_structure": "a calculated one from the Alexandria database"}, "ground_state": {"method": "r²SCAN", "program": "dft", "energy_above_hull_meV_per_atom": 0, "magnetic_order": "none"}, "notes_on_the_results": {"notes": ["The undoped crystal's own electrons and holes change the coefficient by 10 μV/K or more up to 10¹⁸ per cm³ at 900 K, and the second set's often at heavier doping and lower temperature too. Those values hang on the gap, and on giving electrons and holes the same relaxation time. r²SCAN usually makes a gap too narrow. HSE06 gives these bands a gap of 1.32 eV.", "The bands have a gap of 0.94 eV, against a gap of 0.94 eV without spin–orbit coupling.", "Within 0.3 eV of their top, the valence bands have maxima at a point near k = (0.07, 0, 0.37) (2 valleys), at a point near k = (0.53, 0, −0.27) (2 valleys, 0.06 eV lower), at the zone-boundary point k = (0.5, 0, 0) (one valley, 0.13 eV lower), at the zone-boundary point k = (0, 0.5, 0.5) (one valley, 0.14 eV lower) and further off at other points. Here k is in the reciprocal axes of the conventional cell. Valleys with a barrier of under 15 meV between them count as one.", "The undoped values hang on the gap, and the coefficient above all on the assumption that electrons and holes have the same relaxation time. At 600 K the two sets disagree even in its sign, so the bands alone don't settle it. At 600 K they hold only for a perfect crystal, since a real one's defects can outnumber so few carriers. At 300 K the gap is too wide for the sums to give them.", "The highest power factor is sought among the dopings of 10¹⁷ to 10²¹ per cm³ that give the coefficient the carriers' own sign, and leave the Fermi level within 0.5 eV of the gap. At 300 K its coefficient is under 100 μV/K in size, so the carriers' own conduction of heat would leave a poor thermoelectric.", "The remaining notes are on the crystal's structure and ground state.", "Learned potentials relaxed some other structures of this formula and put them higher, and DFT didn't calculate them, so one may still be lower.", "Without spin–orbit coupling, a narrow gap in r²SCAN of a compound of Sb, Te, Hg or Tl can be too wide as well as too narrow."]}, "run_times": {"this_property": ["r²SCAN+SOC single point with band energies, 5 runs (12 atoms, 72 k-points): from 26 s (bands at 60 k-points) to 66 s (bands at 142 k-points) on 16 vCPUs (AMD EPYC), summing to 4.3 min.", "BoltzTraP2, band interpolation and Boltzmann transport (12 atoms, 10 bands, 567 irreducible k-points): 7 s on 4 vCPUs (Intel Xeon).", "BoltzTraP2, band interpolation and search for valleys (12 atoms, 10 bands, 567 irreducible k-points): 5 s on 4 vCPUs (Intel Xeon).", "Together these used 69 vCPU-minutes."]}}